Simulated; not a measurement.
{"formula": "Na2CaCdF6", "space_group": "P2_1/c", "property": "relaxed structure and formation energy", "method": {"name": "r²SCAN", "program": "dft", "known_error": "On oxides and halides in our tests, it missed measured formation enthalpies by 0.07 eV per atom and volumes by 1% on average. Its competing phases and elements may have used any of our builds. Put on one zero, their energies agreed within 0.13 meV per atom in nine of ten, but about one magnetic run in fifty ended in another state."}, "notes": ["A learned potential took the relaxation's first steps, and DFT finished it. No distortion of lower symmetry was looked for, except any that an order of spins or orbitals brings, so the crystal may be unstable against one.", "The hull is built from a list of measured and predicted phases of these elements, in the same method. Most of those were relaxed by a learned potential and then loosely by DFT, which in a few left the potential's cell as it was.", "A label such as F1 counts that element's sites, in the structure's order.", "The formation energy is relative to bcc Na, fcc Ca, hcp Cd and F₂ molecules.", "Our list of phases has no other structure of this formula, so none was compared.", "The gap of a halide in r²SCAN is typically 25 to 35% too narrow, by our tests."], "values": {"formation_energy_eV_per_atom": -3.153, "energy_above_hull_meV_per_atom": 49, "cohesive_energy_eV_per_atom": 4.21, "band_gap_eV": 5.59, "gap_is_direct": false, "least_direct_gap_eV": 5.75, "density_g_per_cm3": 3.69, "volume_Å3_per_atom": 14.07, "magnetic_order": "none", "dimensions_of_bonding": 3, "is_polar": false, "nearest_neighbours_Å": {"Cd–F": 2.21, "Ca–F": 2.23, "Na–F": 2.26}, "neighbours": {"Na": "8 F (4 at 2.26 to 2.32 and 4 at 2.76 to 3.01 Å)", "Ca": "6 F (4 at 2.23 and 2 at 2.26 Å) [CaF₆ octahedron, angles 85 to 95°]", "Cd": "6 F (4 at 2.21 and 2 at 2.26 Å) [CdF₆ octahedron, angles 84 to 96°]", "F1": "1 Cd at 2.26 Å, 1 Ca at 2.26 Å and 2 Na at 2.29 and 2.32 Å", "F2": "1 Cd at 2.21 Å, 1 Ca at 2.23 Å and 3 Na (1 at 2.27, 1 at 2.76 and 1 at 3.01 Å)", "F3": "1 Cd at 2.21 Å, 1 Ca at 2.23 Å and 3 Na (1 at 2.26, 1 at 2.79 and 1 at 2.95 Å)"}, "shortest_distances_of_other_pairs_Å": {"Na–Cd": 3.35, "Na–Ca": 3.36}, "lowest_mixture_of_other_formulas": [{"formula": "NaF", "space_group": "Fm-3m", "share_of_atoms": 0.4, "formation_energy_eV_per_atom": -2.951, "structure_is_from": "the Materials Project"}, {"formula": "CaF2", "space_group": "Fm-3m", "share_of_atoms": 0.3, "formation_energy_eV_per_atom": -4.245, "structure_is_from": "the Materials Project"}, {"formula": "CdF2", "space_group": "Fm-3m", "share_of_atoms": 0.3, "formation_energy_eV_per_atom": -2.495, "structure_is_from": "the Materials Project"}], "energy_above_that_mixture_meV_per_atom": 49}, "structure": {"cell": {"a": 5.718, "b": 5.945, "c": 10.034, "beta": 124.42}, "sites": [["Na", "4e", 0.2623, 0.0557, 0.7517], ["Ca", "2a", 0, 0, 0], ["Cd", "2d", 0.5, 0, 0.5], ["F", "4e", 0.1138, 0.0803, 0.2505], ["F", "4e", 0.2546, 0.6841, 0.0738], ["F", "4e", 0.3931, 0.1843, 0.0708]], "relaxed_in": "r²SCAN", "before_relaxation": {"source": "a calculated one from the Alexandria database", "space_group": "P2_1/c", "cell": {"a": 5.834, "b": 6.018, "c": 10.241, "beta": 124.38}, "sites": [["Na", "4e", 0.2574, 0.0503, 0.752], ["Ca", "2a", 0, 0, 0], ["Cd", "2d", 0.5, 0, 0.5], ["F", "4e", 0.1177, 0.0788, 0.2492], ["F", "4e", 0.2516, 0.6833, 0.0718], ["F", "4e", 0.3902, 0.1826, 0.0679]]}}, "notes_on_the_results": {"notes": ["Through its 8 F, Na shares faces with 1 Ca and 1 Cd, edges with 4 Na, 2 Ca and 2 Cd, and corners with 6 Na, 1 Ca and 1 Cd. Through its 6 F, Ca shares faces with 2 Na, edges with 4 Na, and corners with 2 Na and 6 Cd. Through its 6 F, Cd shares faces with 2 Na, edges with 4 Na, and corners with 2 Na and 6 Ca.", "No moments survive from a start with parallel spins.", "The band gap is indirect, from the zone-boundary point k = (0.5, 0, 0) to Γ. The least direct gap lies at Γ. Here k is in the reciprocal axes of the conventional cell."]}, "run_times": {"relaxation_and_ground_state": ["The learned potential PET-MAD, first guess at the structure, which DFT may not use (20 atoms): 15 s on 4 vCPUs (AMD EPYC).", "r²SCAN single point (20 atoms, 36 k-points, spin-polarised): 23 s on 4 vCPUs (Intel Xeon).", "r²SCAN single point (20 atoms, 150 k-points): 8 s on 16 vCPUs (AMD EPYC).", "r²SCAN relaxation (20 atoms, 36 k-points, 4 steps): 11 s on 16 vCPUs (Intel Xeon).", "r²SCAN single point with band energies (20 atoms, 36 k-points, bands at 97 k-points): 13 s on 16 vCPUs (Intel Xeon).", "r²SCAN single point with band energies, 2 runs (20 atoms, 36 k-points): 16 s (bands at 10 k-points) and 20 s (bands at 20 k-points) on 4 vCPUs (Intel Xeon).", "Together these used 13 vCPU-minutes."]}}